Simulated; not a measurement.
{"formula": "Ti10Ga6N", "space_group": "P-31m", "property": "electric field gradients and quadrupole couplings", "method": {"name": "r²SCAN", "program": "dft", "known_error": "In our tests on 74 crystals, none a known magnet or with a U, 83 quadrupole couplings lay typically 10% from the measured ones, but small ones can be far off, and in four salts with nearly degenerate d orbitals Fe's Mössbauer splittings were mostly 1.6 to 3 times too large."}, "notes": ["The gradients are for atoms at rest. Vzz is the tensor's principal value of largest size. A coupling is the size of eQVzz/h, for the isotope's tabulated quadrupole moment Q (Stone, IAEA, INDC(NDS)-0833, 2021). A site's number counts its element's sites in the structure's order.", "The gradients are those of the magnetic state, whose order, uneven filling of the orbitals or slight distortion can give a site a gradient or an asymmetry that the structure's symmetry forbids. Where it makes a site's atoms differ, the largest is given. An NQR line leaves out the hyperfine field of that order, which would split it.", "The remaining notes are on the crystal's structure and ground state.", "r²SCAN can give a metal moments that are too large, or that the real one lacks, and can choose the wrong order."], "caution": "Some of these results are doubtful; see the notes after them.", "structure": {"cell": {"a": 7.562, "c": 5.277}, "sites": [["Ti", "2c", "1/3", "2/3", 0], ["Ti", "2d", "1/3", "2/3", 0.5], ["Ti", "6k", 0.2298, 0, 0.2375], ["Ga", "6k", 0.3999, 0, 0.7446], ["N", "1a", 0, 0, 0]], "relaxed_in": "r²SCAN", "starting_structure": "a guess, made by putting other elements into another crystal's structure, and relaxing or resizing it with learned potentials"}, "values": {"sites": {"Ti1": {"Vzz_1e21_V_per_m2": -2.82, "asymmetry": 0.0, "isotope": "49Ti", "quadrupole_coupling_size_MHz": 16.8, "highest_NQR_line_MHz": 3.61}, "Ti2": {"Vzz_1e21_V_per_m2": -3.28, "asymmetry": 0.0, "isotope": "49Ti", "quadrupole_coupling_size_MHz": 19.6, "highest_NQR_line_MHz": 4.19}, "Ti3": {"Vzz_1e21_V_per_m2": 2.23, "asymmetry": 0.18, "isotope": "49Ti", "quadrupole_coupling_size_MHz": 13.3, "highest_NQR_line_MHz": 2.85}, "Ga": {"Vzz_1e21_V_per_m2": 6.4, "asymmetry": 0.47, "Vzz_axis": "along c", "isotope": "69Ga", "quadrupole_coupling_size_MHz": 26.5, "highest_NQR_line_MHz": 13.7}, "N": {"Vzz_1e21_V_per_m2": -0.03}}}, "ground_state": {"method": "r²SCAN", "program": "dft", "energy_above_hull_meV_per_atom": 4, "magnetic_order": "ferromagnetic"}, "notes_on_the_results": {"notes": ["By Löwdin's projections, Ga's p orbital along the axis of Vzz holds 0.85 electrons, and the two across it 0.97 each on average. These counts move charge from anions to cations, so they compare only between sites with like neighbours, and to about 0.03 electron. In our tests an imbalance of under 0.2 electron followed the gradient poorly.", "At Ti1, Ti2, Ti3 and N, a coarser mesh of k-points may change the gradient by up to a quarter, or by 0.04 × 10²¹ V/m² where it is small.", "At N the asymmetry comes out as 0.00, and 14N's coupling and highest NQR line as 0.016 and 0.012 MHz. Only Vzz is given as a value, and it shows only that the gradient is near zero, since in a metal so small a one may be mostly the k-mesh's noise."]}, "run_times": {"this_property": ["r²SCAN single point with electric field gradients, 2 runs (17 atoms, spin-polarised): 51 s (768 k-points) and 54 s (490 k-points) on 16 vCPUs (AMD EPYC).", "r²SCAN single point (17 atoms, 384 k-points, spin-polarised): 44 s on 16 vCPUs (AMD EPYC).", "Together these used 40 vCPU-minutes."]}}